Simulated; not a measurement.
{"material": "amorphous Hf₈₅Ti₁₅ oxide", "nominal_atomic_percent": {"Hf": 28.33, "O": 66.67, "Ti": 5.0}, "how_its_cells_were_made": "The learned potential PET-MAD-S 1.6 cooled 6 melts of about 99 atoms (starting temperature 4100 to 4300 K) at 90 to 96 K/ps, with its pressure corrected to DFT's, to 45% of their starting temperature, and then to 300 K in a few ps. VASP, in r²SCAN+rVV10 without spin, then relaxed each glass's atoms and volume at 0 K. Springs kept the hot anions from pairing. So fast a quench leaves more disorder than a real glass has, and the composition may really crystallise or unmix.", "cell": "Number 2 of 6. One cell's values scatter about the glass's.", "atoms_in_the_cell": {"Hf": 28, "O": 66, "Ti": 5}, "structure": {"method": "A learned potential's quench, last relaxed in r²SCAN+rVV10 by our DFT code.", "cubic_cell_side_angstrom": 10.713, "positions_angstrom": {"Hf": [[4.9, 10.12, 9.13], [0.0, 8.28, 2.98], [0.58, 4.84, 0.39], [3.44, 7.6, 0.21], [8.27, 6.12, 5.38], [6.87, 7.3, 9.65], [2.47, 6.23, 5.03], [1.49, 3.63, 3.23], [3.6, 2.39, 0.46], [5.96, 2.45, 9.01], [7.47, 10.31, 4.05], [7.99, 0.87, 7.06], [4.72, 1.57, 4.09], [8.91, 5.5, 2.41], [5.68, 8.56, 6.25], [7.78, 3.03, 4.34], [0.05, 7.93, 10.53], [6.0, 4.65, 0.73], [2.4, 8.69, 7.51], [10.71, 6.47, 7.67], [5.12, 10.33, 1.52], [8.79, 4.17, 9.14], [6.25, 7.46, 2.57], [0.43, 0.99, 9.12], [9.03, 2.57, 1.16], [8.23, 9.77, 0.39], [0.11, 3.11, 6.12], [1.76, 10.56, 1.08]], "O": [[0.19, 1.27, 1.77], [6.79, 1.32, 5.14], [1.91, 10.06, 5.88], [7.26, 3.26, 10.47], [4.22, 9.94, 7.18], [9.26, 4.51, 4.38], [1.29, 2.11, 7.4], [3.6, 8.17, 9.0], [8.51, 0.93, 0.21], [8.77, 1.56, 3.11], [9.5, 7.02, 3.84], [3.89, 1.62, 5.88], [5.28, 1.05, 10.71], [8.72, 8.25, 9.86], [6.15, 0.78, 2.83], [7.48, 4.31, 6.01], [1.78, 6.7, 6.85], [2.62, 5.34, 3.15], [0.71, 8.14, 8.61], [7.81, 2.69, 8.09], [3.27, 2.9, 3.68], [1.61, 8.48, 1.16], [3.48, 0.91, 1.95], [4.93, 3.33, 1.89], [1.94, 6.29, 10.59], [3.55, 9.79, 0.11], [9.3, 7.22, 6.64], [10.06, 4.47, 7.42], [4.51, 8.35, 1.94], [7.35, 9.82, 6.1], [0.27, 10.12, 10.37], [6.46, 0.54, 8.38], [10.48, 3.95, 2.19], [10.38, 2.89, 10.02], [7.22, 6.06, 3.66], [4.72, 3.75, 10.14], [7.65, 3.77, 2.33], [9.12, 4.62, 0.45], [6.35, 6.6, 6.24], [10.57, 6.52, 1.52], [2.11, 3.67, 1.16], [1.93, 10.49, 8.33], [6.23, 9.31, 10.59], [10.32, 5.92, 9.55], [9.61, 0.4, 8.02], [6.1, 8.45, 8.22], [5.09, 5.78, 2.28], [1.23, 4.54, 5.15], [7.46, 5.61, 8.91], [1.68, 7.75, 3.99], [5.19, 6.49, 10.52], [7.43, 6.54, 1.12], [1.28, 10.13, 3.16], [9.15, 2.07, 5.75], [4.23, 5.35, 5.12], [2.01, 1.4, 10.47], [3.64, 8.01, 5.63], [4.02, 1.47, 8.64], [7.18, 9.36, 2.12], [5.28, 3.76, 7.54], [9.72, 8.95, 1.42], [0.71, 2.07, 4.38], [4.17, 10.29, 4.06], [5.7, 3.52, 4.44], [6.33, 8.57, 4.28], [9.5, 9.88, 3.94]], "Ti": [[5.71, 4.72, 6.17], [2.97, 1.02, 7.24], [2.67, 9.39, 4.46], [10.5, 0.77, 3.45], [4.36, 4.49, 3.34]]}}, "density": {"method": "The volume that VASP's r²SCAN+rVV10 gave after the learned potential's quench.", "known_error": "It was 4% from the measured density (root mean square) in 45 oxide glasses and dense films.", "g_per_cm3": 8.5}, "thermal_conductivity": {"method": "Calculated by the harmonic theory of Allen and Feldman, in r²SCAN+rVV10 without spin, by our plane-wave PAW DFT code. That relaxed the cell's atoms again at its volume, to 0.003 eV/Å, and found its force constants by perturbation theory, at 500 eV and Γ. They were interpolated to 4×4×4 wavevectors, with the long-ranged forces of the Born charges. A mode's diffusivity sums its couplings to the others by the heat flux, and we gave that sum's delta function a Gaussian's standard deviation of 1.2 meV, which is four spacings of the lower half of the modes. The modes have Bose–Einstein statistics, and the structure is frozen at every temperature. Anharmonicity, the long free paths of sound waves, any electrons' heat and a film's interfaces are left out.", "known_error": "It usually reads low, and it failed its check on films. For about 55 bulk oxide glasses at room temperature, it gave a median 0.8 of the measured value, and 0.65 to 1.1 for eight in ten. About a quarter of those were measured as diffusivities, which we multiplied by our own heat capacities. For 19 oxide and nitride films the median was 0.8 too, but that range was 0.5 to 1.6, and it predicted the changes between one laboratory's films no better than assuming none. In–Zn and In–Ga–Zn oxides read 0.45 to 0.75, and no oxide of Hf or Zr could be checked. Other temperatures are nearly unchecked, and the cold values can be much lower still, as Si₃N₄'s was at 100 K.", "at_300_k_w_per_m_k": 0.814, "along_x_y_and_z_at_300_k_w_per_m_k": [0.818, 0.839, 0.785], "by_temperature_w_per_m_k": {"100 K": 0.383, "150 K": 0.536, "200 K": 0.657, "250 K": 0.748, "300 K": 0.814, "400 K": 0.898, "500 K": 0.945, "600 K": 0.974}}, "dielectric_response": {"method": "Perturbation theory in r²SCAN+rVV10 by our DFT code, on a shifted 2×2×2 mesh, with the ions' part from the harmonic modes at Γ. One soft mode can dominate that part in a cell.", "known_error": "These weren't themselves checked against measurements. In 356 oxide cells both constants were a median 2% above those of a method in VASP, whose static constant erred by about 25% against measured oxides. That one was 1.6 to 1.8 times too high for five of nine films with much La or Zr, and only 0.4 to 0.6 of the four highest measured constants, those of Nb₂O₅, SrTa₂O₆, LaLuO₃ and a bismuth borate.", "electronic_dielectric_constant": 4.4, "static_dielectric_constant": 18.3, "mean_born_charges_e": {"Hf": 5.01, "O": -2.47, "Ti": 4.5}}, "run_times": ["r²SCAN+rVV10 relaxation, perturbation theory with a field and Allen–Feldman sums in our DFT code (99 atoms): 859 s on 16 vCPUs (AMD EPYC)."]}